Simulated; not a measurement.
{"formula": "ZnSbN", "space_group": "Cm", "property": "lattice thermal conductivity", "of": {"temperature_K": 300}, "method": {"name": "harmonic phonons by finite displacements in r²SCAN+rVV10", "program": "Our DFT code for the forces and phonopy 4.13 for the interpolation, with our own scripts for the force constants and sums", "known_error": "In our tests of r²SCAN, 11 of 136 crystals with a measured structure had an imaginary mode, and in 7 crystals whose lowest mode was at 20i to 73i cm⁻¹, VASP's lay within 9 cm⁻¹ of it."}, "notes": ["The electrons are smeared by 0.15 eV, which weakens any anomaly that comes from the Fermi surface.", "In a metal an imaginary mode can depend on the functional: in our test on a compound without moments, one of about 70i cm⁻¹ in r²SCAN was a real 75 in PBEsol.", "The k-points can move a metal's low modes far: in our tests a denser mesh raised one by half in one metal, and made a large imaginary one real in another.", "Wavevectors q are in the reciprocal axes of the conventional cell.", "The values leave out spin–orbit coupling."], "caution": "The crystal's structure or ground state is in some doubt; see the notes after the results.", "values": {"conductivity_W_per_m_K": null}, "structure": {"cell": {"a": 7.867, "b": 3.276, "c": 11.112, "beta": 102.21}, "sites": [["Zn", "2a", 0, 0, 0], ["Zn", "2a", 0.3201, 0, 0.1228], ["Sb", "2a", 0.0753, 0, 0.2567], ["Sb", "2a", 0.2448, 0, 0.866], ["N", "2a", 0.3814, 0, 0.5637], ["N", "2a", 0.5163, 0, 0.5523]], "relaxed_in": "r²SCAN+rVV10", "starting_structure": "a calculated one from the Alexandria database"}, "ground_state": {"method": "r²SCAN+rVV10", "program": "our DFT code", "energy_above_hull_meV_per_atom": 110, "magnetic_order": "none"}, "notes_on_the_results": {"notes": ["No conductivity was calculated, since the Boltzmann equation needs every phonon to be real.", "There are imaginary modes at 2 of the 6 wavevectors that were calculated. The lowest calculated mode is 50i cm⁻¹ at the zone-boundary point q = (1, 0, 0). It has 100% of its kinetic energy on N, and moves the atoms mostly along b. N moves furthest. So the crystal, as calculated, would distort at 0 K, unless zero-point motion prevents it. Heat can make such a structure stable, which harmonic phonons can't show.", "The remaining notes are on the crystal's structure and ground state.", "The crystal's relaxation moved far from the starting structure."]}, "run_times": {"this_property": ["Our DFT code, r²SCAN+rVV10 single point, 170 runs: from 14 s (6 atoms, 720 k-points) to 82 s (12 atoms, 780 k-points) on 16 vCPUs (AMD EPYC), summing to 2.2 h.", "phonopy, phonon spectrum and thermal properties from given force constants (6 atoms): 2 s on 4 vCPUs (AMD EPYC).", "phonopy, phonon density of states from given force constants (6 atoms): 1 s on 4 vCPUs (AMD EPYC).", "Together these used 35 vCPU-hours."]}}